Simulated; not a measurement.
{"formula": "K6Br5F", "space_group": "C2/m", "property": "electric field gradients and quadrupole couplings", "method": {"name": "r²SCAN+rVV10", "program": "dft", "known_error": "In our tests on 74 crystals, 83 quadrupole couplings of various elements lay typically 10% from the measured ones, and within 25% four times in five, though small ones can be far off."}, "notes": ["The gradients are for atoms at rest. Vzz is the tensor's principal value of largest size. A coupling is the size of eQVzz/h, for the isotope's tabulated quadrupole moment Q (Stone, IAEA, INDC(NDS)-0833, 2021). A site's number counts its element's sites in the structure's order.", "The remaining notes are on the crystal's structure and ground state.", "The gap of a halide in r²SCAN+rVV10 is typically 25 to 35% too narrow, by our tests."], "structure": {"cell": {"a": 7.797, "b": 13.476, "c": 7.753, "beta": 109.71}, "sites": [["K", "4i", 0.2794, 0, 0.7308], ["K", "8j", 0.2278, 0.349, 0.731], ["Br", "2a", 0, 0, 0], ["Br", "4g", 0, 0.3257, 0], ["Br", "4h", 0, 0.1656, 0.5], ["F", "2d", 0, 0.5, 0.5]], "relaxed_in": "r²SCAN+rVV10", "starting_structure": "a calculated one from the Alexandria database"}, "values": {"sites": {"K1": {"Vzz_1e21_V_per_m2": 0.74, "asymmetry": 0.5, "isotope": "39K", "quadrupole_coupling_size_MHz": 1.08, "highest_NQR_line_MHz": 0.56}, "K2": {"Vzz_1e21_V_per_m2": 0.78, "asymmetry": 0.32, "isotope": "39K", "quadrupole_coupling_size_MHz": 1.14, "highest_NQR_line_MHz": 0.579}, "Br1": {"Vzz_1e21_V_per_m2": -3.62, "asymmetry": 0.27, "Vzz_axis": "along b", "isotope": "79Br", "quadrupole_coupling_size_MHz": 27.0, "highest_NQR_line_MHz": 13.7}, "Br2": {"Vzz_1e21_V_per_m2": -2.32, "asymmetry": 0.36, "Vzz_axis": "along a", "isotope": "79Br", "quadrupole_coupling_size_MHz": 17.3, "highest_NQR_line_MHz": 8.84}, "Br3": {"Vzz_1e21_V_per_m2": -2.86, "asymmetry": 0.07, "Vzz_axis": "at 56° to its shortest bond (to K)", "isotope": "79Br", "quadrupole_coupling_size_MHz": 21.3, "highest_NQR_line_MHz": 10.7}, "F": {"Vzz_1e21_V_per_m2": 0.07, "asymmetry": 0.6}}}, "ground_state": {"method": "r²SCAN+rVV10", "program": "dft", "energy_above_hull_meV_per_atom": 46, "magnetic_order": "none"}, "notes_on_the_results": {"notes": ["By Löwdin's projections, Br1's p orbital along the axis of Vzz holds 1.94 electrons, and the two across it 1.92 each on average; Br2's p orbital along the axis of Vzz holds 1.93 electrons, and the two across it 1.92 each on average; Br3's p orbital along the axis of Vzz holds 1.94 electrons, and the two across it 1.92 each on average. These counts move charge from anions to cations, so they compare only between sites with like neighbours, and to about 0.03 electron. In our tests an imbalance of under 0.2 electron followed the gradient poorly."]}, "run_times": {"this_property": ["r²SCAN+rVV10 single point with electric field gradients (12 atoms, 5×5×5 k-mesh): 13 s on 16 vCPUs (Intel Xeon).", "r²SCAN+rVV10 single point (12 atoms, 5×5×5 k-mesh): 21 s on 16 vCPUs (Intel Xeon).", "Together these used 9.1 vCPU-minutes."]}}